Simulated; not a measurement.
{"formula": "Bi2Sb2Te3Se3", "space_group": "R3m", "property": "electronic permittivity and Born charges", "method": {"name": "HSE06 perturbation theory, with the ions held, on the structure from r²SCAN+rVV10", "program": "dft", "known_error": "In our tests of HSE06 on 19 crystals without moments, the electronic permittivity was typically 2% from the measured one, and at worst 35% too low."}, "notes": ["The structure's stability wasn't tested in HSE06.", "The remaining notes are on the crystal's structure and ground state.", "The ground state's two gaps alone don't show whether spin–orbit coupling has inverted the bands.", "Without spin–orbit coupling, the gap in r²SCAN+rVV10 of a compound of Pb, Bi or Po can be far wider than the real one, as it is in PbTe and Bi₂Te₃.", "With spin–orbit coupling a gap in r²SCAN+rVV10 is usually too narrow, unless the bands are inverted, so it needn't be nearer the real one than the gap without."], "caution": "Some of these results are doubtful; see the notes after them.", "structure": {"cell": {"a": 4.212, "c": 60.521}, "sites": [["Bi", "3a", 0, 0, 0], ["Bi", "3a", 0, 0, 0.4959], ["Sb", "3a", 0, 0, 0.1018], ["Sb", "3a", 0, 0, 0.6058], ["Te", "3a", 0, 0, 0.1924], ["Te", "3a", 0, 0, 0.4069], ["Te", "3a", 0, 0, 0.9106], ["Se", "3a", 0, 0, 0.3023], ["Se", "3a", 0, 0, 0.6919], ["Se", "3a", 0, 0, 0.7984]], "relaxed_in": "r²SCAN+rVV10", "starting_structure": "a calculated one from the Materials Project"}, "values": {"electronic_permittivity": null, "refractive_index": null, "principal_refractive_indices": null, "birefringence": null, "reflectance_below_the_gap": null, "electronic_polarisability_Å3_per_formula_unit": null, "electronic_permittivity_tensor": null, "born_charges_e": null}, "ground_state": {"method": "r²SCAN+rVV10", "program": "dft", "energy_above_hull_meV_per_atom": 2, "magnetic_order": "none"}, "notes_on_the_results": {"notes": ["The numbers that follow are only as calculated, and are too unsure to count as results. The response to a field didn't converge with the k-points of our usual mesh, and no finer one was run.", "Electronic permittivity ε∞, with the ions held: 22.33 in the plane of a and b and 13.89 along c, with a mean of 19.52. Well below the gap and above the vibrations, the mean gives a refractive index of 4.418, and the birefringence is 0.999, with the lower index for a field along c.", "Born charges in e, as means over directions, with their range over an element's sites: Bi +5.50 to +5.98, Sb +5.44 to +5.60, Te −3.10 to −2.44, Se −5.39 to −3.68.", "Where the gap without exact exchange is narrow or closed, as it is here, HSE06's electronic permittivity can be far off.", "Spin–orbit coupling more than halves the gap in r²SCAN+rVV10, so these values, which leave it out, may be far off."]}, "run_times": {"this_property": ["HSE06 single point (10 atoms, 25 k-points): 21 s on 16 vCPUs (AMD EPYC).", "HSE06 DFPT permittivity and Born charges with their ground state (10 atoms, 25 k-points): 11 min on 32 vCPUs (AMD EPYC).", "Together these used 5.8 vCPU-hours."]}}